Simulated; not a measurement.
{"formula": "MgPt3B", "space_group": "R-3m", "property": "relaxed structure and formation energy", "method": {"name": "r²SCAN", "program": "our DFT code", "known_error": "On alloys and other crystals with few anions or none in our tests, it missed measured formation enthalpies by 0.05 eV per atom and volumes by 1.5% on average. Its competing phases and elements may have used any of our builds. Put on one zero, their energies agreed within 0.13 meV per atom in nine of ten, but about one magnetic run in fifty ended in another state."}, "notes": ["A learned potential took the relaxation's first steps, and DFT finished it. No distortion of lower symmetry was looked for, except any that an order of spins or orbitals brings, so the crystal may be unstable against one.", "The values with spin–orbit coupling rest on a further run, with no atom moved. All the others leave it out. In our tests on six compounds, our DFT code and VASP differed by 0.01 eV per atom on average in the coupling's effect on the formation energy.", "The hull is built from a list of measured and predicted phases of these elements, in the same method. Most of those were relaxed by a learned potential and then loosely by DFT, which in a few left the potential's cell as it was.", "In our tests the cohesive energies of 22 transition metals missed by 0.4 eV per atom on average, and a compound carries its elements' errors in proportion.", "The states at the Fermi level are averaged over about 0.1 eV.", "The formation energy is relative to hcp Mg, fcc Pt and α-rhombohedral B.", "Our list of phases has no other structure of this formula, so none was compared."], "structure": {"cell": {"a": 5.577, "c": 16.302}, "sites": [["Mg", "6c", 0, 0, 0.1069], ["Pt", "18h", 0.1656, 0.8344, 0.4217], ["B", "6c", 0, 0, 0.331]], "relaxed_in": "r²SCAN", "before_relaxation": {"source": "a calculated one from the Open Quantum Materials Database", "space_group": "R-3m", "cell": {"a": 5.619, "c": 16.345}, "sites": [["Mg", "6c", 0, 0, 0.1061], ["Pt", "18h", 0.1655, 0.8345, 0.4217], ["B", "6c", 0, 0, 0.3311]]}}, "values": {"formation_energy_eV_per_atom": -0.608, "energy_above_hull_meV_per_atom": 24, "cohesive_energy_eV_per_atom": 5.6, "band_gap_eV": 0.0, "states_at_fermi_level_per_eV_per_atom": 0.19, "unenhanced_sommerfeld_coefficient_mJ_per_K2_per_mol_of_atoms": 0.44, "density_g_per_cm3": 14.08, "volume_Å3_per_atom": 14.64, "magnetic_order": "none", "formation_energy_with_spin_orbit_eV_per_atom": -0.575, "band_gap_with_spin_orbit_eV": 0.0, "states_at_fermi_level_with_spin_orbit_per_eV_per_atom": 0.19, "dimensions_of_bonding": 3, "is_polar": false, "nearest_neighbours_Å": {"Pt–B": 2.14, "Mg–Pt": 2.77}, "neighbours": {"Mg": "9 Pt (3 at 2.77 and 6 at 2.80 Å) and 1 Mg at 3.48 Å", "Pt": "2 B at 2.14 and 2.18 Å (96° apart), 7 Pt at 2.77 to 3.01 Å and 3 Mg (1 at 2.77 and 2 at 2.80 Å)", "B": "6 Pt (3 at 2.14 and 3 at 2.18 Å) [BPt₆ trigonal prism]"}, "lowest_mixture_of_other_formulas": [{"formula": "Mg2Pt6B", "space_group": "Fm-3m", "share_of_atoms": 0.9, "formation_energy_eV_per_atom": -0.702, "structure_is_from": "Alexandria"}, {"formula": "B", "share_of_atoms": 0.1}], "energy_above_that_mixture_meV_per_atom": 24}, "notes_on_the_results": {"notes": ["The relaxed crystal is itself among the listed phases, one from OQMD.", "No lower state came from starting with parallel spins.", "Its electrons could fill whole bands, but these overlap the next by at least 0.78 eV."]}, "run_times": {"relaxation_and_ground_state": ["The learned potential PET-MAD, first guess at the structure, which DFT may not use (10 atoms): 14 s on 4 vCPUs (Intel Xeon).", "Our DFT code, r²SCAN single point, 5 runs (10 atoms): from 5 s (245 k-points, light settings) to 11 s (675 k-points) on 4 vCPUs (AMD EPYC), summing to 43 s.", "Our DFT code, r²SCAN relaxation (10 atoms, 320 k-points, 5 steps): 7 s on 16 vCPUs (AMD EPYC).", "Our DFT code, r²SCAN single point with band energies, 2 runs (10 atoms, 7×7×7 k-mesh): 9 s (bands at 165 k-points) and 11 s (bands at 582 k-points) on 16 vCPUs (AMD EPYC).", "Our DFT code, r²SCAN single point with band energies, 2 runs (10 atoms, 7×7×7 k-mesh, bands at 26 k-points): 12 to 13 s each on 4 vCPUs (AMD EPYC).", "Our DFT code, r²SCAN single point with density of states (10 atoms, 196 k-points, 1,568-point k-mesh for the density of states): 10 s on 16 vCPUs (AMD EPYC).", "Our DFT code, r²SCAN+SOC single point with density of states (10 atoms, 196 k-points, 1,568-point k-mesh for the density of states): 19 s on 16 vCPUs (AMD EPYC).", "Together these used 20 vCPU-minutes."]}}